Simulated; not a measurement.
{"formula": "YScMn2Si2C", "space_group": "Cm", "property": "plasma frequency and Fermi velocity", "method": {"name": "r²SCAN", "program": "The DFT code and BoltzTraP2 26.3.1", "known_error": "In our tests on 28 metals, its plasma frequencies missed the measured ones by 13% in the median and were mostly too high, most of all in the magnets Fe and FeSn, at 1.7 and 2.6 times the measured."}, "notes": ["BoltzTraP2 interpolated the bands from 516 irreducible k-points. The sums over the Fermi surface are at 300 K, without spin–orbit coupling. The plasma frequency is Drude's, unscreened. All electrons are taken to have one mean free path λ, which isn't calculated. Correlations that make electrons heavier are left out.", "These are the figures of the magnetic order that is given, and can change much with that order.", "The remaining notes are on the crystal's structure and ground state.", "r²SCAN can give a metal moments that are too large, or that the real one lacks, and can choose the wrong order."], "values": {"plasma_frequency_eV": 2.19, "rms_fermi_velocity_1e5_m_per_s": 2.47, "resistivity_times_mean_free_path_1e-16_ohm_m2": 26.8, "lowest_plasma_frequency_eV": 1.35, "highest_plasma_frequency_eV": 2.75, "resistivity_times_mean_free_path_along_best_axis_1e-16_ohm_m2": 17.1, "resistivity_times_mean_free_path_along_worst_axis_1e-16_ohm_m2": 60.3, "spin_polarisation_of_current_percent": -2}, "structure": {"cell": {"a": 10.676, "b": 3.74, "c": 6.838, "beta": 127.47}, "sites": [["Y", "2a", 0, 0, 0], ["Sc", "2a", 0.1344, 0, 0.5754], ["Mn", "2a", 0.3677, 0, 0.2065], ["Mn", "2a", 0.7721, 0, 0.3793], ["Si", "2a", 0.4288, 0, 0.611], ["Si", "2a", 0.7074, 0, 0.9615], ["C", "2a", 0.574, 0, 0.306]], "relaxed_in": "r²SCAN", "starting_structure": "a calculated one from the Open Quantum Materials Database"}, "ground_state": {"method": "r²SCAN", "program": "dft", "energy_above_hull_meV_per_atom": 17, "magnetic_order": "ferrimagnetic"}, "notes_on_the_results": {"notes": ["The plasma frequency is 2.75 eV along b, 2.23 at 4° from c and 1.35 at 4° from the normal to the bc plane, with a root mean square of 2.19.", "The resistivity times λ is 17.1 × 10⁻¹⁶ Ω m² along b, 27.3 at 2° from c and 60.3 at 2° from the normal to the bc plane, with a harmonic mean of 26.8.", "The mean plasma frequency is 1.54 eV for the majority spin and 1.56 eV for the minority spin, which add in squares. In these sums the two spins have 0.25 and 0.22 states per eV and atom, with root-mean-square velocities of 2.38 and 2.58 × 10⁵ m/s. With one relaxation time, the current's spin polarisation is 2%, in favour of the minority spin."]}, "run_times": {"this_property": ["r²SCAN single point with band energies, 3 runs (7 atoms, 882 k-points, spin-polarised): from 30 s (bands at 195 k-points) to 37 s (bands at 516 k-points) on 16 vCPUs (AMD EPYC), summing to 97 s.", "BoltzTraP2, band interpolation and Boltzmann transport, 2 runs (7 atoms, 8 bands): 6 s (195 irreducible k-points) and 7 s (516 irreducible k-points) on 4 vCPUs (AMD EPYC).", "Together these used 27 vCPU-minutes."]}}